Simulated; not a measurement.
{"series": "Core levels after a step on α-cristobalite SiO₂(101) with 4.9 single silanols per nm²: first Sb(OEt)₃ binds at O–H and loses OEt as EtOH; and in this step HY replaces the grafted group's OEt with Y, releasing EtOH", "what_changes": "the molecule HY", "about": "These values are gathered from the members' own records, and the series may have further members that aren't given here. A pair of members is compared in the methods that have both. The methods disagree on it if two put it in opposite orders, each by more than any stated margin, and it's otherwise too close to tell if one is within that margin. Signs are counted likewise. A percentage is null where the mean size is within the margin. Agreement between methods doesn't show that they're right.", "quantities": [{"quantity": "Sb 3d5/2 binding energy from the clean face's vacuum level, in eV", "methods_and_checks": ["Plane-wave PAW DFT in VASP 6.6.1, as the difference of total energies with and without a core hole, corrected on a surface for the hole's periodic images. Each functional takes the same structure, which r²SCAN+rVV10 in our DFT code relaxed, mostly from a learned potential's proposal. Each element's binding energies are tied to one measured line, so the functionals' agreement on their size shows little, and it's their changes between members that test them. The runs have a frozen core, and on our test molecules r²SCAN's 2p shifts of Al, Si, P and S were on average 6 to 7% larger than all-electron PySCF's, by up to 0.6 eV, and some metals' were off by as large a share or more. A small shift whose initial- and final-state parts nearly cancel can be off by a larger one. A member with unlike atoms of an element gives the sort that its note names. Unless the quantity names an element, that atom can be of another element from one member to the next, as the one that binds comes first. Outside metals each face has its own zero, its vacuum level, so a change of binding energy between faces includes that of their potentials, and spectra wouldn't show it as it stands. Members can differ in their site and coverage, and their own records have the known errors."], "members": [{"member": "H₂O", "note": "3d5/2 of Sb in C2H6O2Sb, bonded to 2 O, and to O of the surface; its own record has a doubt; its sort is unchecked against measurements. Its energy was slow to settle, probably as electrons drifted into a level that the hole pulls down, so every functional's value may include some or all of that transfer.", "HSE06": 536.95, "PBEsol": 536.72}, {"member": "H₂S", "note": "3d5/2 of Sb in C2H6OSSb, bonded to O and S, and to O of the surface; its own record has a doubt; its sort is unchecked against measurements. Its energy was slow to settle, probably as electrons drifted into a level that the hole pulls down, so every functional's value may include some or all of that transfer.", "HSE06": 536.34, "PBEsol": 536.13}]}, {"quantity": "O 1s binding energy from the clean face's vacuum level, in eV", "methods_and_checks": ["Plane-wave PAW DFT in VASP 6.6.1, as the difference of total energies with and without a core hole, corrected on a surface for the hole's periodic images. Each functional takes the same structure, which r²SCAN+rVV10 in our DFT code relaxed, mostly from a learned potential's proposal. Each element's binding energies are tied to one measured line, so the functionals' agreement on their size shows little, and it's their changes between members that test them. The runs have a frozen core, and on our test molecules r²SCAN's 2p shifts of Al, Si, P and S were on average 6 to 7% larger than all-electron PySCF's, by up to 0.6 eV, and some metals' were off by as large a share or more. A small shift whose initial- and final-state parts nearly cancel can be off by a larger one. A member with unlike atoms of an element gives the sort that its note names. Unless the quantity names an element, that atom can be of another element from one member to the next, as the one that binds comes first. Outside metals each face has its own zero, its vacuum level, so a change of binding energy between faces includes that of their potentials, and spectra wouldn't show it as it stands. Members can differ in their site and coverage, and their own records have the known errors."], "members": [{"member": "H₂O", "note": "1s of O in C2H6O2Sb, bonded to C and Sb; its own record has a doubt; its sort is unchecked against measurements. Its energy was slow to settle, probably as electrons drifted into a level that the hole pulls down, so every functional's value may include some or all of that transfer.", "HSE06": 537.61, "PBEsol": 537.78}, {"member": "H₂S", "note": "1s of O in C2H6OSSb, bonded to C and Sb; its own record has a doubt; its sort is unchecked against measurements. Its energy was slow to settle, probably as electrons drifted into a level that the hole pulls down, so every functional's value may include some or all of that transfer.", "HSE06": 537.25, "PBEsol": 537.43}]}, {"quantity": "C 1s binding energy from the clean face's vacuum level, in eV", "methods_and_checks": ["Plane-wave PAW DFT in VASP 6.6.1, as the difference of total energies with and without a core hole, corrected on a surface for the hole's periodic images. Each functional takes the same structure, which r²SCAN+rVV10 in our DFT code relaxed, mostly from a learned potential's proposal. Each element's binding energies are tied to one measured line, so the functionals' agreement on their size shows little, and it's their changes between members that test them. The runs have a frozen core, and on our test molecules r²SCAN's 2p shifts of Al, Si, P and S were on average 6 to 7% larger than all-electron PySCF's, by up to 0.6 eV, and some metals' were off by as large a share or more. A small shift whose initial- and final-state parts nearly cancel can be off by a larger one. A member with unlike atoms of an element gives the sort that its note names. Unless the quantity names an element, that atom can be of another element from one member to the next, as the one that binds comes first. Outside metals each face has its own zero, its vacuum level, so a change of binding energy between faces includes that of their potentials, and spectra wouldn't show it as it stands. Members can differ in their site and coverage, and their own records have the known errors."], "members": [{"member": "H₂O", "note": "1s of C in C2H6O2Sb, bonded to 2 H, O and C; its own record has a doubt; its sort is unchecked against measurements. Its energy was slow to settle, probably as electrons drifted into a level that the hole pulls down, so every functional's value may include some or all of that transfer.", "HSE06": 292.35, "PBEsol": 292.35}, {"member": "H₂S", "note": "1s of C in C2H6OSSb, bonded to 2 H, O and C; its own record has a doubt; its sort is unchecked against measurements. Its energy was slow to settle, probably as electrons drifted into a level that the hole pulls down, so every functional's value may include some or all of that transfer.", "HSE06": 292.03, "PBEsol": 292.05}]}, {"quantity": "shift from the substrate's own line, of a surface atom that the species has changed, in eV", "methods_and_checks": ["Plane-wave PAW DFT in VASP 6.6.1, as the difference of total energies with and without a core hole, corrected on a surface for the hole's periodic images. Each functional takes the same structure, which r²SCAN+rVV10 in our DFT code relaxed, mostly from a learned potential's proposal. Each element's binding energies are tied to one measured line, so the functionals' agreement on their size shows little, and it's their changes between members that test them. The runs have a frozen core, and on our test molecules r²SCAN's 2p shifts of Al, Si, P and S were on average 6 to 7% larger than all-electron PySCF's, by up to 0.6 eV, and some metals' were off by as large a share or more. A small shift whose initial- and final-state parts nearly cancel can be off by a larger one. A member with unlike atoms of an element gives the sort that its note names. Unless the quantity names an element, that atom can be of another element from one member to the next, as the one that binds comes first. Outside metals each face has its own zero, its vacuum level, so a change of binding energy between faces includes that of their potentials, and spectra wouldn't show it as it stands. Members can differ in their site and coverage, and their own records have the known errors."], "members": [{"member": "H₂O", "note": "1s of surface O bonded to Si, and to Sb of the species; its own record has a doubt; its sort is unchecked against measurements. Its energy was slow to settle, probably as electrons drifted into a level that the hole pulls down, so every functional's value may include some or all of that transfer.", "HSE06": -0.7, "PBEsol": -0.61}, {"member": "H₂S", "note": "1s of surface O bonded to Si, and to Sb of the species; its own record has a doubt; its sort is unchecked against measurements. Its energy was slow to settle, probably as electrons drifted into a level that the hole pulls down, so every functional's value may include some or all of that transfer.", "HSE06": -0.91, "PBEsol": -0.82}]}]}